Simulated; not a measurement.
{"formula": "CaPd7Ge2", "space_group": "I4/mmm", "property": "orbital make-up of the electronic states", "method": {"name": "r²SCAN, with Löwdin's projections of the states", "program": "our DFT code", "known_error": "In our tests on 61 crystals, our DFT code and VASP agreed within 0.05 eV on a centre and 1 point on a share nine times in ten, but another choice of orbitals often changes a share by 10 to 60% of itself, and typically moves a centre by 0.1 eV, or by 0.3 for an early metal's d and 0.7 for a metal's p."}, "notes": ["Our DFT code projects the states on free atoms' orbitals, made orthogonal by Löwdin's method, and our own script averages over energy, so counts and shares are approximate.", "A shell's centre is the mean energy of the middle 80% of its filled states, over all its element's atoms, and its marks are the means around their 10% and 90% points. Its count includes its share of the bonds, so a formally empty shell has one too.", "Energies are from the Fermi level, and states are counted down to −12 eV, or −17 for Ge 4s and Ge 4p. A shell may have gaps between its marks, so its centre is a mean and needn't be a level. Weight in a distant band can pull a mark far out, and the centre too.", "Densities of states are of both spins, and are converged to about 5%, except beside narrow peaks and in dips. Those at the Fermi level are averaged over about 0.1 eV, so beside a steep edge they take in its tail.", "The rest of the states lies in shells that aren't named, such as most elements' outer s, or in no orbital, as between the atoms. Most metals' empty p shells aren't projected on, so their neighbours' counts and shares take in part of that weight.", "The empty d shell of Ca is projected on for the shares, and not for the counts.", "The d shell of Ca is wide enough to take in part of the neighbours' states, so its weight at the Fermi level can be too high."], "structure": {"cell": {"a": 4.058, "c": 20.257}, "sites": [["Ca", "2a", 0, 0, 0], ["Pd", "2b", 0, 0, 0.5], ["Pd", "4d", 0, 0.5, 0.25], ["Pd", "8g", 0, 0.5, 0.1054], ["Ge", "4e", 0, 0, 0.3257]], "relaxed_in": "r²SCAN", "starting_structure": "a calculated one from the Alexandria database"}, "values": {"filled_shells": {"Pd 4d": {"electrons_per_atom": 9.4, "centre_eV": -2.99, "lower_mark_eV": -4.8, "upper_mark_eV": -1.5}, "Ge 4s": {"electrons_per_atom": 1.4, "centre_eV": -9.55, "lower_mark_eV": -10.6, "upper_mark_eV": -2.7}, "Ge 4p": {"electrons_per_atom": 2.7, "centre_eV": -4.26, "lower_mark_eV": -5.8, "upper_mark_eV": -1.0}}, "states_at_the_fermi_level_per_eV_per_atom": 0.35, "mean_states_per_eV_per_atom_in_ranges_from_the_fermi_level": {"−1.5 to 0 eV": 0.54, "−0.3 to 0 eV": 0.26, "0 to 0.3 eV": 0.35, "0 to 1.5 eV": 0.31}, "shares_at_the_fermi_level_percent": {"Pd 4d": 39, "Ge 4p": 24, "Ca 3d": 7, "Ge 4s": 6, "the rest": 25}, "states_at_the_fermi_level_per_eV_per_atom_of_its_element": {"Ca 3d": 0.24, "Pd 4d": 0.19, "Ge 4s": 0.096, "Ge 4p": 0.42}}, "ground_state": {"method": "r²SCAN", "program": "our DFT code", "energy_above_hull_meV_per_atom": 49, "magnetic_order": "none"}, "notes_on_the_results": {"notes": ["Within 1.5 eV of the Fermi level the density of states, per eV and atom and averaged over about 0.1 eV, is highest (1.28) at the lower end of that range. Within 1.5 eV of the Fermi level it is lowest (0.19) at −0.30 eV."]}, "run_times": {"this_property": ["Our DFT code, r²SCAN single point with density of states, 2 runs (10 atoms, 9×9×9 k-mesh, 17×17×17 k-mesh for the density of states): 31 to 39 s each on 16 vCPUs (AMD EPYC).", "Of these, the runs added for the analysis of the shells (methods run: r²SCAN) used 10 vCPU-minutes.", "Of these, the runs added for the analysis of the Fermi level (methods run: r²SCAN) used 8.3 vCPU-minutes.", "A calculation may also rest on runs that weren't added for it."]}}